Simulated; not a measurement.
{"formula": "Cu2HgSnTe2Se2", "space_group": "C2", "property": "point defect", "of": {"defect": "Al on Sn's site"}, "method": {"name": "HSE06 supercell at one k-point, with the atoms held where r²SCAN+rVV10 left them after a search in PBEsol, and corrected for its size", "program": "VASP 6.6.1, with our DFT code for the band gap and the permittivities, and pydefect 0.10.1 for the correction", "known_error": "Only two deep acceptors' levels were checked, which were 0.06 and 0.13 eV deeper than measured; those tests had no host whose gap r²SCAN closes."}, "notes": ["Charges from +1 to −1 were calculated, in a supercell of 48 atoms whose images lie 11.2 Å apart. There, at one mean-value k-point, away from Γ, VASP relaxed eight defect structures with PBEsol, and then, with r²SCAN+rVV10, the best at each charge that the defect held. A relaxation stops, often at its first step in the second functional, once it is predicted to gain under 4 meV more in the first or 8 meV in the second, and that gain is counted. One that runs out of steps may have up to 50 meV left. The size correction (after Kumagai and Oba) uses a static permittivity of 17 to 20 by axis, from our DFT code's perturbation theory with r²SCAN. That functional gives this crystal next to no gap, so the permittivity is a rough one, from a coarse k-mesh that avoids the points of high symmetry.", "A shallow level's depth isn't the hybrid's own, since the model takes its mass and permittivity from the study in r²SCAN.", "The remaining notes are on the crystal's structure and ground state.", "r²SCAN+rVV10 puts Cu's and Ag's filled d levels too high, so such a compound's gap is typically 0.6 to 1.1 eV too narrow, and can close."], "caution": "Some of these results are doubtful; see the notes after them.", "values": {"host_band_gap_eV": 0.37, "stable_charges": [0, -1], "transition_levels": [{"charges": "0/-1", "above_valence_band_eV": 0.04, "below_conduction_band_eV": 0.33, "kind": "shallow acceptor"}]}, "structure": {"cell": {"a": 13.254, "b": 6.028, "c": 6.018, "beta": 116.4}, "sites": [["Cu", "4c", 0.2499, 0, 0.2766], ["Hg", "2a", 0, 0.4976, 0], ["Sn", "2b", 0, 0.0284, 0.5], ["Te", "4c", 0.1451, 0.7609, 0.8873], ["Se", "4c", 0.14, 0.2514, 0.3918]], "relaxed_in": "r²SCAN+rVV10", "starting_structure": "a calculated one from the Open Quantum Materials Database"}, "ground_state": {"method": "r²SCAN+rVV10", "program": "our DFT code", "energy_above_hull_meV_per_atom": 23, "magnetic_order": "none"}, "notes_on_the_results": {"notes": ["VASP then ran HSE06 on two of the defect's structures and on the perfect cell, with the atoms held. Those are the states that were stable in r²SCAN or might become so, and the hybrid hasn't tested any other charge. The valence-band top is the perfect cell's highest level, moved by r²SCAN's step from its k-point to the true top, and the gap of 0.4 eV is HSE06's by our DFT code. Spin–orbit coupling is left out, and may narrow that gap by up to a few tenths of an eV.", "As the Fermi level rises through the gap, the defect's charge goes from 0 to −1. (0/−1) is shallow: no deeper state of its hole was found, and a hydrogen-like model with a calculated band mass of 1.1 free-electron masses binds it by roughly 0.044 eV. No positive state was found to be stable in the gap.", "Counting from the valence-band top, the study from r²SCAN+rVV10's energies, in the same gap, has (0/−1) shallow, about 0.044 eV from the valence-band top by a hydrogen-like model.", "At a charge of −1, it has 2 Se at 2.41 Å and 2 Te at 2.63 Å, where Sn had 2 Se at 2.60 Å and 2 Te at 2.78 Å.", "In HSE06 some of the charge is in a band at a charge of 0, so that state is left out.", "These further numbers aren't settled. A state at a charge of 0 isn't counted, since some of the charge is in a band. If it is counted, then by HSE06's own states, at 0 and −1, (0/−1) lies 0.05 eV above the valence-band top. The energy of so spread a hole depends on the cell. At its one k-point, the perfect crystal's highest filled level lies 0.16 eV below the valence-band top, and the hole gains up to 0.10 eV by exchange with itself.", "With so narrow a gap in r²SCAN the bands are far from parabolic, so the band mass is rough, and so is a shallow level's depth. Only the nearest neighbours are listed, so longer bonds may be left out.", "In r²SCAN+rVV10 the crystal's bands meet or nearly do, so its step to the valence-band top is rough."]}, "run_times": {"this_property": ["Our DFT code, r²SCAN single point, 2 runs (8 atoms): 18 s (50 k-points) and 82 s (432 k-points) on 4 vCPUs (Intel Xeon Platinum 8488C).", "Our DFT code, r²SCAN single point with band energies, 3 runs (8 atoms): from 15 s (5×5×5 k-mesh, bands at 4 k-points) to 2.2 min (200 k-points, bands at 296 k-points) on 4 vCPUs (Intel Xeon), summing to 2.8 min.", "Our DFT code, r²SCAN single point with band energies (8 atoms, 200 k-points, bands at 10 k-points): 6 s on 16 vCPUs (AMD EPYC).", "Our DFT code, HSE06 single point with band energies, 3 runs (8 atoms, 75 k-points): from 2.5 min (bands at 2 k-points) to 3.4 min (bands at 5 k-points) on 16 vCPUs (AMD EPYC), summing to 8.8 min.", "Our DFT code, HSE06 single point (8 atoms, 75 k-points): 73 s on 16 vCPUs (AMD EPYC).", "Our DFT code, r²SCAN DFPT permittivity and Born charges with their ground state (8 atoms, 42 k-points): 3.0 min on 16 vCPUs (AMD EPYC).", "Our DFT code, r²SCAN DFPT Γ-point phonons with their ground state (8 atoms, 42 k-points): 78 min on 4 vCPUs (Intel Xeon 6975P-C).", "pydefect, finite-size charge corrections, 8 runs: 2 to 3 s each on 4 vCPUs (AMD EPYC), summing to 18 s.", "Its runs, timed or not, include those on the perfect crystal, and the semilocal search for the defect's structures."]}}